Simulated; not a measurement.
{"formula": "Li2O", "space_group": "Fm-3m", "property": "the elastic constants, and the bulk, shear and Young's moduli", "method": {"name": "small strains, starting from the crystal as relaxed in r²SCAN", "program": "VASP 6.6.1", "run_in": "r²SCAN", "as_run": ["VASP strained the relaxed crystal, in r²SCAN."], "in_general": "The cell is strained slightly along each independent direction, its atoms are relaxed, and the elastic constants are read from the stresses, in the ground state's own method and magnetic order. The moduli are Hill's means for a dense polycrystal at 0 K. They say how a perfect crystal gives at first, and nothing of when it yields or breaks. Our DFT code, VASP or ABINIT gives the forces and stresses, and our own scripts fit the constants to them. Outside our DFT code they also relax the atoms, and they correct VASP's stress for its cutoff."}, "notes": ["VASP strained the relaxed crystal, in r²SCAN."], "values": {"bulk_modulus_in_GPa": 85, "shear_modulus_in_GPa": 74, "Young's_modulus_in_GPa": 173}, "structure": {"cell": {"a": 4.584}, "sites": [["Li", "8c", 0.25, 0.25, 0.25], ["O", "4a", 0, 0, 0]], "relaxed_in": "r²SCAN", "starting_structure": "a measured one from the Crystallography Open Database"}, "notes_on_the_results": {"notes": ["Elastic constants in GPa (atoms relaxed under strains of about 1%): C₁₁ = 217, C₁₂ = 18.8, C₄₄ = 61.5.", "A polycrystal, by Hill's mean: bulk modulus 84.7 GPa, shear modulus 74.4 GPa, Young's modulus 173 GPa, Poisson's ratio 0.16."]}, "run_times": {"this_calculation": ["The learned potential PET-OMat, finite-difference Hessian to precondition DFT's relaxation, 2 runs (3 atoms): 10 to 11 s each on 4 vCPUs (AMD EPYC).", "VASP, r²SCAN relaxation in a fixed cell for the elastic constants, 2 runs (3 atoms, 9×9×9 k-mesh): 45 s (2 steps) and 64 s (3 steps) on 4 vCPUs (Intel Xeon).", "Together these used 8.7 vCPU-minutes."]}}